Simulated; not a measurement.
{"step": "Al(CH3)3I* → Al(CH3)2I* + CH3*", "face": "Al₃Sc(111)", "about": "Part of a network of reactions for the thermal atomic layer deposition of Al3Sc on itself. The slab was cut from the crystal at rev-vdW-DF2's lattice (a = 4.094 Å), and is 7.3 Å thick, with its lowest 50% of atoms held and Al and Sc outermost. In rev-vdW-DF2 it had the lowest surface energy of 9 endings of 5 low-index faces that aren't polar, each in its smallest cell, at chemical potentials midway between those of the film's equilibria with its two neighbouring solids. In rev-vdW-DF2's tests of this slab with Cl, CO and an adatom, a finer k-mesh than the energies' moved an energy of adsorption by up to 0.03 eV (2.3%), a wider cell (where the site was the same) by 0.04 eV (2.8%), and more held layers by 0.11 eV (7.6%), where the percentages are of those energies' mean size.", "method": "Plane-wave PAW DFT in our DFT code. rev-vdW-DF2 made the structures and vibrations, from starts that learned potentials proposed, and r²SCAN+rVV10, optB88-vdW and RPBE are single points on those structures. optB88-vdW is close kin to rev-vdW-DF2, so their agreement shows little, and RPBE has no dispersion, so it binds large fragments too weakly. A star marks what is adsorbed. Each fragment is alone in its cell on a clean face, where a film that grows is crowded and rough. Energies are electronic, with no zero-point energy unless they say so. The slab is Al48Sc16, with its lowest 32 atoms held, in a cell of 1.16 nm² by 27.5 Å, with a dipole correction. Its k-mesh is 2×2 shifted for structures and 3×3 shifted for energies, which are extrapolated from a Gaussian smearing of 0.2 eV. Each energy had a search for lower electronic states. rev-vdW-DF2's also tested for a magnet, and the other methods have spin only where it found one. Wavenumbers are with the slab held still, so by the reduced mass the stretch of a bond to one of its atoms is too low, by up to about half where that atom is much the lighter. Reactants and products are each at their lowest found, and apart, from runs that aren't among those timed here. Atoms count as bonded within 1.22 times the sum of their covalent radii plus 0.1 Å, and hollows of different stacking aren't told apart.", "search": "The learned potential PET-MAD began 36 scans and 80 guesses with the bonds half made, and refined the lowest, which it also tried at 24 other places. Another learned potential climbed from 32 copies of the lowest tops. A second search began from a low pose of Al(CH3)3I* that DFT had relaxed. DFT tried 4 of the lowest paths, and a lower one may exist. Moves between sites and conformers are taken to be faster than the step. One calculator jumped between all these structures, which is the likely cause of any warning on its trajectory's energy.", "known_errors": ["Against 15 barriers of small molecules on Ru, Rh, Ir and NiAl, derived from measurements (three are those of functionals that match molecular beams, one of them RPBE), the mean absolute error was 0.41 eV (46% of the mean size) in rev-vdW-DF2, 0.50 (55%) in r²SCAN+rVV10, 0.35 (39%) in optB88-vdW and 0.16 (18%) in RPBE. On average rev-vdW-DF2 put the 7 from the gas 0.56 eV (77%) too low, the 5 splittings on the surface 0.29 eV (31%) too low and the 3 recombinations 0.28 eV (22%) too high. In rev-vdW-DF2, 29 differences between them of over 0.2 eV (0.87 on average) were 58% off, and 86% had the right sign. So rev-vdW-DF2 missed our pass mark (0.2 eV and 25%, with differences under 50% off and 85% right in sign). RPBE met it. Trends between faces are barely tested. No measured case had a halogen, a precursor or a large ligand, or was on Mo or a silicide.", "In all 26 whole reactions that were checked against tabulated enthalpies (of metal halides, carbonyls and RuO₄), all four methods put the way from the gaseous precursor to the film too far uphill, by a mean 1.6 to 1.9 eV a molecule (47% to 57% of the mean size). Their spread doesn't show this error, and how it's shared among the steps is unknown.", "A random 162 steps were searched again on PET-MAD alone, about three times as hard and from another seed. In rev-vdW-DF2 its top was over 0.1 eV lower (about 14% of a typical barrier) in 24, and that much higher in 11. Only 10 of the lower ones were converged saddles that lead to the products, and those were at most 0.5 eV lower.", "As a test of the program alone, VASP made r²SCAN+rVV10 single points on the same structures for 1099 steps of smaller fragments without spin. Its barriers differed from our DFT code's by a mean 0.004 eV (0.6% of their mean size), and by at most 0.03."], "outcome": "On the lowest proposed path DFT found no saddle, and its start relaxed straight to the products. The top is no stationary point: DFT relaxed it with its reacting coordinates held where PET-MAD's path was highest, and with springs on any other bond within the adsorbate that was about to part.", "top_above_the_reactants_eV": {"r²SCAN+rVV10": 0.46, "RPBE": 0.51}, "reaction_energy_eV": {"rev-vdW-DF2": -0.38, "r²SCAN+rVV10": -0.43, "optB88-vdW": -0.33, "RPBE": -0.22, "range": "0.21 eV, 62% of their mean size (0.10 eV without RPBE)", "signs": "agree"}, "rates": {"about": "By transition-state theory, at kT/h over the highest in free energy of the top and the two sides, with no tunnelling, diffusion or count of equivalent paths. Where two fragments meet, a constant is per site, and is to be multiplied by both coverages. The adsorbate's atoms vibrate harmonically on a rigid slab, with imaginary modes and those under 50 cm⁻¹ raised to that, which understates the entropy of what is loosely bound.", "°C": [200, 300, 400], "forward": {"rev-vdW-DF2_zero_point_change_to_the_top_eV": -0.01, "rev-vdW-DF2_prefactor_over_the_top_at_300_°C_per_s": "8.9e+11", "log10_rate_constant_per_s": {"rev-vdW-DF2": [7.0, 7.9, 8.5], "r²SCAN+rVV10": [7.1, 7.9, 8.5], "optB88-vdW": [7.0, 7.9, 8.5], "RPBE": [6.5, 7.5, 8.1], "range": [0.6, 0.4, 0.4], "range_without_RPBE": [0.1, 0.0, 0.0]}}, "backward": {"rev-vdW-DF2_zero_point_change_to_the_top_eV": -0.01, "rev-vdW-DF2_prefactor_over_the_top_at_300_°C_per_s": "7.4e+12", "log10_rate_constant_per_s": {"rev-vdW-DF2": [3.9, 5.5, 6.6], "r²SCAN+rVV10": [3.5, 5.1, 6.3], "optB88-vdW": [4.5, 6.0, 7.0], "RPBE": [5.2, 6.5, 7.5], "range": [1.7, 1.4, 1.2], "range_without_RPBE": [1.0, 0.9, 0.7]}}}, "in_rev-vdW-DF2": {"apart": {"Al(CH3)3I*": "C to 1 Sc; I to 2 Al and 1 Sc", "Al(CH3)2I*": "Al to 2 Al and 1 Sc; I to 1 Sc", "CH3*": "C to 1 Al and 1 Sc; H to 1 Sc"}, "along_the_path": {"top": {"eV_against_the_top_on_the_structures_mesh": 0.0, "parting_Al1–C2_Å": 2.99, "bonded": "C to 1 Al and 1 Sc; I to 1 Sc"}, "after": {"eV_against_the_top_on_the_structures_mesh": -0.69, "parting_Al1–C2_Å": 3.6, "bonded": "Al to 2 Al and 1 Sc; C to 1 Al and 1 Sc; H to 1 Sc; I to 1 Sc"}}, "at_the_top": {"bonds_to_the_slab_Å": {"C2–Al(s)": [2.12], "C2–Sc(s)": [2.64], "I14–Sc(s)": [3.1]}, "own_bonds_Å": {"Al1–C6": 1.95, "Al1–C10": 1.95, "Al1–I14": 2.62}, "bader_charge_e": -0.84, "bader_charges_e": {"Al1": 2.17, "C2": -0.67, "C6": -0.73, "C10": -0.74, "I14": -0.74}, "work_function_eV": {"clean": 4.43, "with_it": 3.9}, "d_band_centre_of_the_bonded_atoms_when_clean_eV": 1.95, "largest_move_of_a_slab_atom_Å": 0.28, "wavenumbers_cm-1": "19i 12 24 54 59 78 86 116 123 125 141 158 195 229 248 384 555 588 618 626 670 705 713 737 1146 1180 1184 1288 1372 1389 1393 1397 1403 2713 2826 2927 2935 2975 2998 3007 3009 3018", "structure_Å": "Al1 0.00 0.00 3.84; C2 -1.27 1.78 1.80; H3 -0.73 2.71 2.07; H4 -0.55 0.94 2.01; H5 -2.12 1.71 2.50; C6 0.45 1.60 4.87; H7 -0.46 2.17 5.14; H8 0.97 1.32 5.80; H9 1.11 2.26 4.30; C10 -1.56 -1.17 3.88; H11 -2.50 -0.59 3.89; H12 -1.54 -1.78 4.80; H13 -1.59 -1.85 3.03; I14 2.17 -1.21 3.02; Sc(s) -0.65 3.47 -0.12; Al(s) -2.13 1.01 0.02; Sc(s) 2.25 -1.47 -0.07"}}, "run_times": ["a search for a fragment's poses with the learned potential PET-MAD (78 atoms): 1,108 s on 16 vCPUs (AMD EPYC).", "a search for a step's saddles with the learned potential PET-MAD, 2 runs (78 atoms): 4,312 to 4,873 s each on 16 vCPUs (AMD EPYC, Intel Xeon).", "rev-vdW-DF2 search for a saddle and its ends in our DFT code, with the learned potential PET-MAD choosing the steps, 3 runs (78 atoms): 226 to 4,577 s each on 16 vCPUs (AMD EPYC, Intel Xeon).", "rev-vdW-DF2 relaxation of a slab in our DFT code (64 atoms): 17 s on 16 vCPUs (AMD EPYC).", "rev-vdW-DF2 single point on a slab in our DFT code, with a search for lower electronic states, 3 runs (64 to 78 atoms): 16 to 324 s each on 16 vCPUs (AMD EPYC).", "r²SCAN+rVV10 single point on a slab in our DFT code, with a search for lower electronic states, 2 runs (64 to 78 atoms): 87 to 118 s each on 16 vCPUs (AMD EPYC).", "optB88-vdW single point on a slab in our DFT code, with a search for lower electronic states, 2 runs (64 to 78 atoms): 23 to 55 s each on 16 vCPUs (AMD EPYC).", "RPBE single point on a slab in our DFT code, with a search for lower electronic states, 2 runs (64 to 78 atoms): 19 to 47 s each on 16 vCPUs (AMD EPYC).", "searches for saddles and their ends with a learned potential, and not DFT (78 atoms): 32 s on one shared H100.", "rev-vdW-DF2 force constants of an adsorbate by finite differences in our DFT code, 3 runs (78 atoms): 349 to 725 s each on 16 vCPUs (AMD EPYC)."]}